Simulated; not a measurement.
{"formula": "RbPb2VCl8", "space_group": "P2/m", "property": "magnetic ground state among collinear orders", "method": {"name": "r²SCAN+U+rVV10 (U = 1 eV on V)", "program": "dft", "known_error": "On oxides and halides with a U in our tests, it told rightly whether a magnet has a net moment or is an antiferromagnet in 158 of 184, missed measured ordered moments by 0.3 μB on average, and gave an order to 10 of 11 that really have none. Its competing phases and elements may have used any of our builds. Put on one zero, their energies agreed within 0.13 meV per atom in nine of ten, but about one magnetic run in fifty ended in another state."}, "notes": ["The moments are spins alone, and a site's is that within a sphere whose radius is about 0.4 of its atom's shortest bond.", "The values with spin–orbit coupling rest on a further run, with no atom moved and the spins started along c. All the others leave it out.", "In our tests on five chlorides and bromides, the gap in r²SCAN with a U was up to 1.5 eV too narrow."], "caution": "Some of these results are doubtful; see the notes after them.", "structure": {"cell": {"a": 6.28, "b": 8.686, "c": 6.486, "beta": 91.04}, "sites": [["Rb", "1a", 0, 0, 0], ["Pb", "2l", 0.5, 0.2596, 0.5], ["V", "1b", 0, 0.5, 0], ["Cl", "2m", 0.2576, 0, 0.5995], ["Cl", "2n", 0.2059, 0.5, 0.6882], ["Cl", "4o", 0.2329, 0.305, 0.1369]], "relaxed_in": "r²SCAN+U+rVV10 (U = 1 eV on V)", "starting_structure": "a calculated one from the Alexandria database"}, "values": {"magnetic_order": "antiferromagnetic", "kind_of_order_is_decided_in_this_method": true, "net_moment_μB_per_formula_unit": 0.0, "site_moments_μB": {"V": [1.76, -1.76]}, "with_spin_orbit": {"sizes_of_spin_moments_μB": {"V": 1.76}}, "without_it_on_the_same_k_points": {"sizes_of_spin_moments_μB": {"V": 1.76}}, "list_of_orders": [{"order": "the ground state's order (spins opposed in all of the V–V pairs at 6.28 Å, none at 6.49 Å and none at 8.69 Å)", "energy_meV_per_magnetic_atom": -0.6}, {"order": "spins opposed in all of the V–V pairs at 6.28 Å, none at 6.49 Å and all at 8.69 Å", "energy_meV_per_magnetic_atom": -0.6}, {"order": "spins opposed in all of the V–V pairs at 6.28 Å, all at 6.49 Å and none at 8.69 Å", "energy_meV_per_magnetic_atom": -0.4}, {"order": "spins opposed in all of the V–V pairs at 6.28 Å, all at 6.49 Å and all at 8.69 Å", "energy_meV_per_magnetic_atom": -0.4}, {"order": "parallel spins", "energy_meV_per_magnetic_atom": 0}]}, "ground_state": {"method": "r²SCAN+U+rVV10", "program": "dft", "energy_above_hull_meV_per_atom": 105}, "notes_on_the_results": {"notes": ["By their coarse meshes of k-points, the list's energies can be several meV off.", "The lowest orders that were compared lie within 1 meV per magnetic atom of each other, so in this method the crystal would order only below about 10 K, if at all, unless other pairs of spins couple more strongly.", "Spins are opposed in all of the V–V pairs at 6.28 Å and in none at 6.49 Å. The spins form alternating (100) layers, 6.3 Å apart. With its spins parallel, the net moment is 2.00 μB per formula unit, which counts the spin outside the spheres too.", "This is the lowest state found from nine collinear starts. The list's distances and energies, per V, are from rougher runs with fewer k-points, on the structure relaxed from parallel spins. With the full k-points, and relaxed only where that promised a gain, this state lies 0.6 meV per V below parallel spins. Relaxing this order promised next to no gain, so its structure is the one to which the parallel start relaxed. The list leaves out further states, from 0.0 up.", "The electrons with a U may settle in several states, and this is the lowest that a search found in this cell."]}}